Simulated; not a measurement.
{"formula": "Ba2Zn15In2", "space_group": "R-3m", "property": "optical response and colour of a metal", "method": {"name": "r²SCAN", "program": "dft", "known_error": "In our tests on 21 metals, its reflectance near 633 nm missed the measured one by 4 percentage points in the median, but by 19 to 28 in copper, TiN and AuAl₂, and in an earlier test by 38 in VN."}, "notes": ["The spectrum is that of independent particles, without local fields or spin–orbit coupling. The free electrons' damping isn't calculated, but taken as 0.1 eV. The transitions between bands are smeared by 0.1 eV, and their lifetimes, which would smooth peaks and dips, are left out.", "A reflectance is a flat surface's at normal incidence, and the colour is that of its mirror reflection in daylight. They and ε are means over polarisations. The film is free-standing and has that mean ε, and the sunlight is AM1.5G. The sphere is far smaller than the wavelength, and a value for a range is a mean over photon energy.", "The lowest plasmon is taken as the first energy at which ε₁ rises through zero with an ε₂ under 2, or under 5 if that zero is sharp. The strongest peak of energy loss can lie far higher. Over 8 eV ε₁ often grazes zero, so the plasmon can be many eV wide, and another zero could have counted. Its energy hasn't been tested against measurement."], "values": {"unscreened_plasma_energy_of_free_electrons_eV": 3.56, "least_unscreened_plasma_energy_over_polarisations_eV": 3.48, "polarisation_of_plasmon_and_onset": "none, as they are those of the mean ε", "lowest_plasmon_eV": 11.35, "interband_onset_eV": null, "reflectance_percent": {"450 nm": 76, "550 nm": 74, "633 nm": 73, "650 nm": 73}, "permittivity_at_633_nm": {"ε1": -20, "ε2": 40}, "interband_ε2": {"0.5 eV": 94, "0.75 eV": 81, "1 eV": 70, "1.25 eV": 60, "1.5 eV": 56, "2 eV": 38, "3 eV": 12, "5 eV": 3.2}, "plasmonic_quality_−ε1/ε2_at_633_nm": 0.51, "colour_CIELAB": {"L*": 89, "a*": 1, "b*": -1, "C*": 1}, "sunlight_absorbed_by_an_opaque_piece_percent": 27, "daylight_through_a_10_nm_film_percent": 11, "width_of_hyperbolic_range_eV": 0.0, "absorption_of_a_small_sphere_in_water_um2_per_um3": {"400 to 700 nm": 8.1, "700 to 1350 nm": 2.5}, "mean_interband_ε2_from_800_to_2500_nm": 70}, "structure": {"cell": {"a": 9.415, "c": 13.621}, "sites": [["Ba", "6c", 0, 0, 0.3426], ["Zn", "9d", 0.5, 0, 0.5], ["Zn", "18f", 0.2926, 0, 0], ["Zn", "18h", 0.163, 0.837, 0.4925], ["In", "6c", 0, 0, 0.1035]], "relaxed_in": "r²SCAN", "starting_structure": "a guess, made by putting other elements into a known structure and scaling its cell"}, "ground_state": {"method": "r²SCAN", "program": "dft", "energy_above_hull_meV_per_atom": 116, "magnetic_order": "none"}, "notes_on_the_results": {"notes": ["The free electrons' plasma energy is 3.56 eV (3.5 across c and 3.7 along c). The mean ε₁ first rises through zero at 0.45 eV, but with an ε₂ of 113 that is too damped to count as a plasmon. The lowest zero that is sharp, or has little loss, is the plasmon at 11.35 eV.", "The mean ε₂ of the transitions between bands is already over 1 at 0.3 eV, the lowest energy that is looked at, so no onset is given. A clear window, in which it stays under 1 just above the plasmon, is looked for only where the plasmon lies under 5 eV.", "The absorption of a small sphere of it in water has no strong, clear peak between 0.5 and 5 eV, but rises to 107 μm² per μm³ by 5 eV. The sphere's plasmon needs ε₁ near −3.5 and a small ε₂.", "From 0.76 eV to 1.32 eV, ε₁ is negative for one polarisation and positive for another, and that is the widest of several such stretches. But to count as hyperbolic it has to be larger in size than ε₂ in both, and no such range is 0.05 eV wide. Within that stretch it comes nearest at 1.05 eV, where ε is 5.6 + 70i across c and −5.6 + 67i along c."]}, "run_times": {"this_property": ["r²SCAN single point with independent-particle optics (19 atoms, 196 k-points, 98-point k-mesh for the optics, 226 bands, k·p interpolation between the k-points): 5.4 min on 4 vCPUs (Intel Xeon)."]}}